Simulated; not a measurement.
{"formula": "HfTa2B6", "space_group": "P6/mmm", "property": "relaxed structure and formation energy", "method": {"name": "r²SCAN", "program": "dft", "known_error": "On alloys and other crystals with few anions or none in our tests, it missed measured formation enthalpies by 0.05 eV per atom and volumes by 1.5% on average. Its competing phases and elements may have used one too. Put on one zero, their energies agreed within 0.13 meV per atom in nine of ten, but about one magnetic run in fifty ended in another state."}, "notes": ["A learned potential took the relaxation's first steps, and DFT finished it. No distortion of lower symmetry was looked for, except any that an order of spins or orbitals brings, so the crystal may be unstable against one.", "The values with spin–orbit coupling rest on a further run, with no atom moved. All the others leave it out.", "The hull is built from a list of measured and predicted phases of these elements, in the same method. Most of those were relaxed by a learned potential and then loosely by DFT, which in a few left the potential's cell as it was.", "In our tests the cohesive energies of 22 transition metals missed by 0.4 eV per atom on average, and a compound carries its elements' errors in proportion.", "The states at the Fermi level are averaged over about 0.1 eV.", "The formation energy is relative to hcp Hf, bcc Ta and α-rhombohedral B.", "Our list of phases has no other structure of this formula, so none was compared."], "structure": {"cell": {"a": 5.378, "c": 3.354}, "sites": [["Hf", "1a", 0, 0, 0], ["Ta", "2c", "1/3", "2/3", 0], ["B", "6k", 0.3349, 0, 0.5]], "relaxed_in": "r²SCAN", "before_relaxation": {"source": "a calculated one from the Alexandria database", "space_group": "P6/mmm", "cell": {"a": 5.398, "c": 3.374}, "sites": [["Hf", "1a", 0, 0, 0], ["Ta", "2c", "1/3", "2/3", 0], ["B", "6k", 0.3349, 0, 0.5]]}}, "values": {"formation_energy_eV_per_atom": -0.815, "energy_above_hull_meV_per_atom": 38, "cohesive_energy_eV_per_atom": 7.42, "band_gap_eV": 0.0, "states_at_fermi_level_per_eV_per_atom": 0.24, "unenhanced_sommerfeld_coefficient_mJ_per_K2_per_mol_of_atoms": 0.56, "density_g_per_cm3": 11.96, "volume_Å3_per_atom": 9.33, "magnetic_order": "none", "formation_energy_with_spin_orbit_eV_per_atom": -0.811, "band_gap_with_spin_orbit_eV": 0.0, "states_at_fermi_level_with_spin_orbit_per_eV_per_atom": 0.24, "dimensions_of_bonding": 3, "is_polar": false, "nearest_neighbours_Å": {"B–B": 1.78, "Ta–B": 2.45, "Hf–B": 2.46}, "neighbours": {"Hf": "12 B at 2.46 Å, 6 Ta at 3.11 Å and 2 Hf at 3.35 Å", "Ta": "12 B at 2.45 Å, 5 Ta (3 at 3.11 and 2 at 3.35 Å) and 3 Hf at 3.11 Å", "B": "3 B (1 at 1.78 and 2 at 1.80 Å), 4 Ta at 2.45 Å and 2 Hf at 2.46 Å"}, "lowest_mixture_of_other_formulas": [{"formula": "Ta5B12", "space_group": "R-3m", "share_of_atoms": 0.472, "formation_energy_eV_per_atom": -0.711, "structure_is_from": "our own calculations"}, {"formula": "HfB2", "space_group": "P6/mmm", "share_of_atoms": 0.333, "formation_energy_eV_per_atom": -1.07, "structure_is_from": "the Materials Project"}, {"formula": "Ta3B4", "space_group": "Immm", "share_of_atoms": 0.194, "formation_energy_eV_per_atom": -0.827, "structure_is_from": "the Materials Project"}], "energy_above_that_mixture_meV_per_atom": 38}, "notes_on_the_results": {"notes": ["The relaxed crystal is itself among the listed phases, one from Alexandria.", "No lower state came from starting with parallel spins."]}, "run_times": {"relaxation_and_ground_state": ["The learned potential PET-MAD, first guess at the structure, which DFT may not use (9 atoms): 12 s on 4 vCPUs (Intel Xeon).", "r²SCAN single point, 5 runs (9 atoms): from 4 s (175 k-points, spin-polarised) to 8 s (539 k-points, spin-polarised, light settings) on 4 vCPUs, summing to 28 s.", "r²SCAN relaxation (9 atoms, 539 k-points, 7 steps): 4 s on 16 vCPUs (AMD EPYC).", "r²SCAN relaxation (9 atoms, 1,215 k-points, 5 steps): 14 s on 4 vCPUs (Intel Xeon 6975P-C).", "r²SCAN single point with band energies (9 atoms, 768 k-points, bands at 209 k-points): 6 s on 4 vCPUs (AMD EPYC 9R45).", "r²SCAN single point with density of states (9 atoms, 324 k-points, 2,592-point k-mesh for the density of states): 5 s on 4 vCPUs (Intel Xeon 6975P-C).", "r²SCAN+SOC single point with density of states (9 atoms, 324 k-points, 2,592-point k-mesh for the density of states): 11 s on 16 vCPUs (AMD EPYC).", "Together these used 8.3 vCPU-minutes."]}}